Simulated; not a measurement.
{"formula": "Cd8Te7Se", "space_group": "F-43m", "property": "Seebeck coefficient against doping and temperature", "of": {"carriers": "electrons"}, "method": {"name": "Boltzmann equation at a constant relaxation time, on HSE06's bands with spin–orbit coupling, as our own script fitted them to its levels and r²SCAN's", "program": "The DFT code and BoltzTraP2 26.3.1", "known_error": "In our tests on 16 doped crystals with gaps under 1 eV in r²SCAN, it missed 66 measured coefficients by 20 μV/K in the median, and nine in ten by under 70."}, "notes": ["BoltzTraP2 interpolated the bands from 49 k-points that symmetry leaves distinct, and misses further points near the edges by about 1 meV.", "Each mass is that of one parabolic band with as many electrons and the same conductivity or Seebeck coefficient.", "While one sign of carrier conducts, the coefficient depends on how the relaxation time changes with energy, and not on its length. The second set of values has scattering in proportion to the density of states, which in doped crystals missed measurements by more, nearly always falling short, and sometimes had the wrong sign.", "The highest power factor is sought among the dopings of 10¹⁷ to 10²¹ per cm³ that give the coefficient the carriers' own sign, and leave the Fermi level within 0.5 eV of the gap.", "Doping only moves the Fermi level in the static crystal's bands, which is crude at 10²¹ per cm³. Phonon drag and polarons are left out, and whether the crystal can be so doped or so heated isn't calculated.", "The remaining notes are on the crystal's structure and ground state.", "Without spin–orbit coupling, a narrow gap in r²SCAN+rVV10 of a compound of Sb, Te, Hg or Tl can be too wide as well as too narrow.", "With spin–orbit coupling a gap in r²SCAN+rVV10 is usually too narrow, so it needn't be nearer the real one than the gap without."], "caution": "Some of these results are doubtful; see the notes after them.", "structure": {"cell": {"a": 12.931}, "sites": [["Cd", "16e", 0.1254, 0.1254, 0.1254], ["Cd", "16e", 0.6201, 0.6201, 0.6201], ["Te", "4a", 0, 0, 0], ["Te", "24g", 0.5011, 0.25, 0.25], ["Se", "4b", 0.5, 0.5, 0.5]], "relaxed_in": "r²SCAN+rVV10", "starting_structure": "an ordered model of a disordered alloy, made by putting other elements into a structure from the Materials Project or the Crystallography Open Database and relaxing it with the learned potential PET-OMat"}, "values": {"net_doping_per_cm3": [1e+18, 1e+19, 1e+20, 1e+21], "seebeck_coefficient_microvolt_per_K": {"300 K": [-211, -71, null, null], "600 K": [-301, -131, null, null], "900 K": [-360, -178, -63, null]}, "seebeck_coefficient_with_scattering_by_density_of_states_microvolt_per_K": {"300 K": [-160, -36, null, null], "600 K": [-242, -78, null, null], "900 K": [-294, -115, -11, null]}, "conductivity_over_relaxation_time_1e18_per_ohm_m_s": {"300 K": [0.25, 2.1, null, null], "600 K": [0.22, 2.0, null, null], "900 K": [0.2, 1.9, 13, null]}, "undoped_seebeck_coefficient_microvolt_per_K": {"600 K": -616, "900 K": -403}, "undoped_seebeck_coefficient_with_scattering_by_density_of_states_microvolt_per_K": {"600 K": -933, "900 K": -622}, "undoped_conductivity_over_relaxation_time_1e18_per_ohm_m_s": {"600 K": 6.5e-05, "900 K": 0.0044}, "undoped_carriers_of_each_sign_per_cm3": {"600 K": 240000000000000.0, "900 K": 1.8e+16}, "fermi_level_above_the_conduction_band_bottom_eV": {"300 K": [0.01, 0.14, null, null], "600 K": [-0.04, 0.12, null, null], "900 K": [-0.13, 0.09, 0.49, null]}, "conductivity_mass_in_electron_masses": {"300 K": [0.11, 0.13, null, null], "600 K": [0.13, 0.14, null, null], "900 K": [0.14, 0.15, 0.22, null]}, "seebeck_mass_in_electron_masses": {"300 K": [0.11, 0.11, null, null], "600 K": [0.11, 0.12, null, null], "900 K": [0.12, 0.12, 0.15, null]}, "highest_power_factor_over_relaxation_time_1e10_W_per_m_K2_s": {"300 K": 1.3, "600 K": 3.4, "900 K": 6.2}, "doping_at_that_power_factor_per_cm3": {"300 K": 3e+18, "600 K": 9e+18, "900 K": 2e+19}, "seebeck_coefficient_at_that_power_factor_microvolt_per_K": {"300 K": -130, "600 K": -135, "900 K": -134}, "gap_of_these_bands_eV": 1.12}, "ground_state": {"method": "r²SCAN+rVV10", "program": "dft", "energy_above_hull_meV_per_atom": 7, "magnetic_order": "none"}, "notes_on_the_results": {"notes": ["The bands are r²SCAN's, corrected by a fit to HSE06's own levels at 33 k-points. Near the edges the fit misses a point that is left out of it by about 1 meV, on average.", "The bands have a gap of 1.12 eV, against a gap of 0.77 eV in r²SCAN with spin–orbit coupling.", "Within 0.3 eV of their bottom, the conduction bands have minima at Γ (one valley).", "The undoped values hang on the gap, and the coefficient above all on the assumption that electrons and holes have the same relaxation time. At 600 and 900 K they hold only for a perfect crystal, since a real one's defects can outnumber so few carriers. At 600 K the coefficient can be tens of μV/K off, since the sums count no state over 18 kT from the Fermi level. At 300 K the gap is too wide for the sums to give them.", "A null Seebeck coefficient at one doping is where the Fermi level would lie over 0.5 eV beyond the gap, which wasn't calculated.", "The remaining notes are on the crystal's structure and ground state.", "The ground state's band edges weren't searched for again with spin–orbit coupling, so its gap with that may be too wide."]}, "run_times": {"this_property": ["r²SCAN single point, 2 runs (16 atoms): 13 s (16 k-points) and 24 s (4×4×4 k-mesh) on 4 vCPUs (AMD EPYC).", "r²SCAN single point with band energies, 2 runs (16 atoms, 16 k-points): 15 s (bands at 2 k-points) and 37 s (bands at 22 k-points) on 4 vCPUs (AMD EPYC).", "r²SCAN+SOC single point with band energies, 6 runs (16 atoms, 16 k-points): from 16 s (bands at 3 k-points) to 50 s (bands at 33 k-points) on 16 vCPUs (AMD EPYC), summing to 2.9 min.", "Gaussian-process model of a hybrid's correction to the bands, 3 runs: 1 to 2 s each on 4 vCPUs (AMD EPYC), summing to 4 s.", "HSE06+SOC single point with band energies, 5 runs (16 atoms, 2×2×2 k-mesh, bands at 6 k-points, light settings): 3.7 to 4.6 min each on 32 vCPUs (AMD EPYC), summing to 22 min.", "BoltzTraP2, band interpolation and Boltzmann transport (16 atoms, 18 bands, 49 irreducible k-points): 4 s on 4 vCPUs (AMD EPYC).", "BoltzTraP2, band interpolation and search for valleys (16 atoms, 18 bands, 49 irreducible k-points): 2 s on 4 vCPUs (AMD EPYC).", "Together these used 12 vCPU-hours."]}}